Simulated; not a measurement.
{"series": "Core levels after adsorption of AcOH on metals with adsorbed O", "what_changes": "the metal, with its usual cover of O", "about": "These values are gathered from the members' own records, and the series may have further members that aren't given here. A pair of members is compared in the methods that have both. The methods disagree on it if two put it in opposite orders, each by more than any stated margin, and it's otherwise too close to tell if one is within that margin. Signs are counted likewise. A percentage is null where the mean size is within the margin. Agreement between methods doesn't show that they're right.", "quantities": [{"quantity": "O 1s binding energy from the Fermi level, in eV", "methods_and_checks": ["Plane-wave PAW DFT in VASP 6.6.1, as the difference of total energies with and without a core hole, corrected on a surface for the hole's periodic images. Each functional takes the same structure, which r²SCAN+rVV10 in our DFT code relaxed, mostly from a learned potential's proposal. Each element's binding energies are tied to one measured line, so the functionals' agreement on their size shows little, and it's their changes between members that test them. The runs have a frozen core, and on our test molecules r²SCAN's 2p shifts of Al, Si, P and S were on average 6 to 7% larger than all-electron PySCF's, by up to 0.6 eV, and some metals' were off by as large a share or more. A small shift whose initial- and final-state parts nearly cancel can be off by a larger one. A member with unlike atoms of an element gives the sort that its note names. Unless the quantity names an element, that atom can be of another element from one member to the next, as the one that binds comes first. Outside metals each face has its own zero, its vacuum level, so a change of binding energy between faces includes that of their potentials, and spectra wouldn't show it as it stands. Members can differ in their site and coverage, and their own records have the known errors."], "members": [{"member": "Mo(110), with half a layer of O in threefold hollows (2×1)", "note": "1s of O in AcOH, bonded to C, and to 2 Mo of the surface", "r²SCAN": 532.94, "RPBE": 532.81, "PBEsol": 532.96}, {"member": "Ru(0001), with a quarter layer of O in hcp hollows (2×2)", "note": "1s of O in AcOH, bonded to C, and to Ru of the surface", "r²SCAN": 532.13, "RPBE": 532.03, "PBEsol": 532.14}, {"member": "Ir(111), with a quarter layer of O in fcc hollows (2×2)", "note": "1s of O in AcOH, bonded to C, and to Ir of the surface", "r²SCAN": 532.0, "RPBE": 531.95, "PBEsol": 532.06}], "agreement": {"margin": 0.1, "all methods": {"on_each_member's_sign": {"agree": 3, "disagree": 0}, "on_each_pair's_order": {"agree": 2, "disagree": 0, "too_close_to_tell": 1}}, "RPBE against r²SCAN": {"on_each_member's_sign": {"agree": 3, "disagree": 0}, "on_each_pair's_order": {"agree": 2, "disagree": 0, "too_close_to_tell": 1}, "mean_difference": -0.0933, "mean_absolute_difference_as_percent_of_the_mean_size": 0.0, "mean_absolute_difference_in_changes_between_members_as_percent_of_their_mean_size": 8.5}, "PBEsol against r²SCAN": {"on_each_member's_sign": {"agree": 3, "disagree": 0}, "on_each_pair's_order": {"agree": 2, "disagree": 0, "too_close_to_tell": 1}, "mean_difference": 0.03, "mean_absolute_difference_as_percent_of_the_mean_size": 0.0, "mean_absolute_difference_in_changes_between_members_as_percent_of_their_mean_size": 5.3}}}, {"quantity": "shift from free AcOH's O bonded to C, in eV", "methods_and_checks": ["Plane-wave PAW DFT in VASP 6.6.1, as the difference of total energies with and without a core hole, corrected on a surface for the hole's periodic images. Each functional takes the same structure, which r²SCAN+rVV10 in our DFT code relaxed, mostly from a learned potential's proposal. Each element's binding energies are tied to one measured line, so the functionals' agreement on their size shows little, and it's their changes between members that test them. The runs have a frozen core, and on our test molecules r²SCAN's 2p shifts of Al, Si, P and S were on average 6 to 7% larger than all-electron PySCF's, by up to 0.6 eV, and some metals' were off by as large a share or more. A small shift whose initial- and final-state parts nearly cancel can be off by a larger one. A member with unlike atoms of an element gives the sort that its note names. Unless the quantity names an element, that atom can be of another element from one member to the next, as the one that binds comes first. Outside metals each face has its own zero, its vacuum level, so a change of binding energy between faces includes that of their potentials, and spectra wouldn't show it as it stands. Members can differ in their site and coverage, and their own records have the known errors."], "members": [{"member": "Mo(110), with half a layer of O in threefold hollows (2×1)", "note": "1s of O in AcOH, bonded to C, and to 2 Mo of the surface; counted from free AcOH's O bonded to C", "r²SCAN": -0.16, "RPBE": -0.38, "PBEsol": -0.14}, {"member": "Ru(0001), with a quarter layer of O in hcp hollows (2×2)", "note": "1s of O in AcOH, bonded to C, and to Ru of the surface; counted from free AcOH's O bonded to C", "r²SCAN": -0.85, "RPBE": -1.05, "PBEsol": -0.82}, {"member": "Ir(111), with a quarter layer of O in fcc hollows (2×2)", "note": "1s of O in AcOH, bonded to C, and to Ir of the surface; counted from free AcOH's O bonded to C", "r²SCAN": -0.48, "RPBE": -0.67, "PBEsol": -0.46}], "agreement": {"margin": 0.1, "all methods": {"on_each_member's_sign": {"agree": 3, "disagree": 0}, "on_each_pair's_order": {"agree": 3, "disagree": 0}}, "RPBE against r²SCAN": {"on_each_member's_sign": {"agree": 3, "disagree": 0}, "on_each_pair's_order": {"agree": 3, "disagree": 0}, "mean_difference": -0.203, "mean_absolute_difference_as_percent_of_the_mean_size": 40.9, "mean_absolute_difference_in_changes_between_members_as_percent_of_their_mean_size": 4.3}, "PBEsol against r²SCAN": {"on_each_member's_sign": {"agree": 3, "disagree": 0}, "on_each_pair's_order": {"agree": 3, "disagree": 0}, "mean_difference": 0.0233, "mean_absolute_difference_as_percent_of_the_mean_size": 4.7, "mean_absolute_difference_in_changes_between_members_as_percent_of_their_mean_size": 1.4}}}, {"quantity": "C 1s binding energy from the Fermi level, in eV", "methods_and_checks": ["Plane-wave PAW DFT in VASP 6.6.1, as the difference of total energies with and without a core hole, corrected on a surface for the hole's periodic images. Each functional takes the same structure, which r²SCAN+rVV10 in our DFT code relaxed, mostly from a learned potential's proposal. Each element's binding energies are tied to one measured line, so the functionals' agreement on their size shows little, and it's their changes between members that test them. The runs have a frozen core, and on our test molecules r²SCAN's 2p shifts of Al, Si, P and S were on average 6 to 7% larger than all-electron PySCF's, by up to 0.6 eV, and some metals' were off by as large a share or more. A small shift whose initial- and final-state parts nearly cancel can be off by a larger one. A member with unlike atoms of an element gives the sort that its note names. Unless the quantity names an element, that atom can be of another element from one member to the next, as the one that binds comes first. Outside metals each face has its own zero, its vacuum level, so a change of binding energy between faces includes that of their potentials, and spectra wouldn't show it as it stands. Members can differ in their site and coverage, and their own records have the known errors."], "members": [{"member": "Mo(110), with half a layer of O in threefold hollows (2×1)", "note": "1s of C in AcOH, bonded to 2 O and C", "r²SCAN": 287.67, "RPBE": 287.43, "PBEsol": 287.59}, {"member": "Ru(0001), with a quarter layer of O in hcp hollows (2×2)", "note": "1s of C in AcOH, bonded to 2 O and C", "r²SCAN": 287.69, "RPBE": 287.45, "PBEsol": 287.58}, {"member": "Ir(111), with a quarter layer of O in fcc hollows (2×2)", "note": "1s of C in AcOH, bonded to 2 O and C", "r²SCAN": 287.73, "RPBE": 287.51, "PBEsol": 287.64}], "agreement": {"margin": 0.1, "all methods": {"on_each_member's_sign": {"agree": 3, "disagree": 0}, "on_each_pair's_order": {"agree": 0, "disagree": 0, "too_close_to_tell": 3}}, "RPBE against r²SCAN": {"on_each_member's_sign": {"agree": 3, "disagree": 0}, "on_each_pair's_order": {"agree": 0, "disagree": 0, "too_close_to_tell": 3}, "mean_difference": -0.233, "mean_absolute_difference_as_percent_of_the_mean_size": 0.1, "mean_absolute_difference_in_changes_between_members_as_percent_of_their_mean_size": null}, "PBEsol against r²SCAN": {"on_each_member's_sign": {"agree": 3, "disagree": 0}, "on_each_pair's_order": {"agree": 0, "disagree": 0, "too_close_to_tell": 3}, "mean_difference": -0.0933, "mean_absolute_difference_as_percent_of_the_mean_size": 0.0, "mean_absolute_difference_in_changes_between_members_as_percent_of_their_mean_size": null}}}, {"quantity": "shift from free AcOH's C bonded to 2 O and C, in eV", "methods_and_checks": ["Plane-wave PAW DFT in VASP 6.6.1, as the difference of total energies with and without a core hole, corrected on a surface for the hole's periodic images. Each functional takes the same structure, which r²SCAN+rVV10 in our DFT code relaxed, mostly from a learned potential's proposal. Each element's binding energies are tied to one measured line, so the functionals' agreement on their size shows little, and it's their changes between members that test them. The runs have a frozen core, and on our test molecules r²SCAN's 2p shifts of Al, Si, P and S were on average 6 to 7% larger than all-electron PySCF's, by up to 0.6 eV, and some metals' were off by as large a share or more. A small shift whose initial- and final-state parts nearly cancel can be off by a larger one. A member with unlike atoms of an element gives the sort that its note names. Unless the quantity names an element, that atom can be of another element from one member to the next, as the one that binds comes first. Outside metals each face has its own zero, its vacuum level, so a change of binding energy between faces includes that of their potentials, and spectra wouldn't show it as it stands. Members can differ in their site and coverage, and their own records have the known errors."], "members": [{"member": "Mo(110), with half a layer of O in threefold hollows (2×1)", "note": "1s of C in AcOH, bonded to 2 O and C; counted from free AcOH's C bonded to 2 O and C", "r²SCAN": -2.5, "RPBE": -2.64, "PBEsol": -2.42}, {"member": "Ru(0001), with a quarter layer of O in hcp hollows (2×2)", "note": "1s of C in AcOH, bonded to 2 O and C; counted from free AcOH's C bonded to 2 O and C", "r²SCAN": -2.36, "RPBE": -2.5, "PBEsol": -2.29}, {"member": "Ir(111), with a quarter layer of O in fcc hollows (2×2)", "note": "1s of C in AcOH, bonded to 2 O and C; counted from free AcOH's C bonded to 2 O and C", "r²SCAN": -1.81, "RPBE": -1.99, "PBEsol": -1.8}], "agreement": {"margin": 0.1, "all methods": {"on_each_member's_sign": {"agree": 3, "disagree": 0}, "on_each_pair's_order": {"agree": 3, "disagree": 0}}, "RPBE against r²SCAN": {"on_each_member's_sign": {"agree": 3, "disagree": 0}, "on_each_pair's_order": {"agree": 3, "disagree": 0}, "mean_difference": -0.153, "mean_absolute_difference_as_percent_of_the_mean_size": 6.9, "mean_absolute_difference_in_changes_between_members_as_percent_of_their_mean_size": 5.8}, "PBEsol against r²SCAN": {"on_each_member's_sign": {"agree": 3, "disagree": 0}, "on_each_pair's_order": {"agree": 3, "disagree": 0}, "mean_difference": 0.0533, "mean_absolute_difference_as_percent_of_the_mean_size": 2.4, "mean_absolute_difference_in_changes_between_members_as_percent_of_their_mean_size": 10.1}}}, {"quantity": "shift from free AcOH's O bonded to H and C, in eV", "methods_and_checks": ["Plane-wave PAW DFT in VASP 6.6.1, as the difference of total energies with and without a core hole, corrected on a surface for the hole's periodic images. Each functional takes the same structure, which r²SCAN+rVV10 in our DFT code relaxed, mostly from a learned potential's proposal. Each element's binding energies are tied to one measured line, so the functionals' agreement on their size shows little, and it's their changes between members that test them. The runs have a frozen core, and on our test molecules r²SCAN's 2p shifts of Al, Si, P and S were on average 6 to 7% larger than all-electron PySCF's, by up to 0.6 eV, and some metals' were off by as large a share or more. A small shift whose initial- and final-state parts nearly cancel can be off by a larger one. A member with unlike atoms of an element gives the sort that its note names. Unless the quantity names an element, that atom can be of another element from one member to the next, as the one that binds comes first. Outside metals each face has its own zero, its vacuum level, so a change of binding energy between faces includes that of their potentials, and spectra wouldn't show it as it stands. Members can differ in their site and coverage, and their own records have the known errors."], "members": [{"member": "Mo(110), with half a layer of O in threefold hollows (2×1)", "note": "1s of O in AcOH, bonded to H and C; counted from free AcOH's O bonded to H and C", "r²SCAN": -1.57, "RPBE": -1.75, "PBEsol": -1.6}, {"member": "Ru(0001), with a quarter layer of O in hcp hollows (2×2)", "note": "1s of O in AcOH, bonded to H and C; counted from free AcOH's O bonded to H and C", "r²SCAN": -1.64, "RPBE": -1.78, "PBEsol": -1.64}, {"member": "Ir(111), with a quarter layer of O in fcc hollows (2×2)", "note": "1s of O in AcOH, bonded to H and C; counted from free AcOH's O bonded to H and C", "r²SCAN": -1.25, "RPBE": -1.4, "PBEsol": -1.27}], "agreement": {"margin": 0.1, "all methods": {"on_each_member's_sign": {"agree": 3, "disagree": 0}, "on_each_pair's_order": {"agree": 2, "disagree": 0, "too_close_to_tell": 1}}, "RPBE against r²SCAN": {"on_each_member's_sign": {"agree": 3, "disagree": 0}, "on_each_pair's_order": {"agree": 2, "disagree": 0, "too_close_to_tell": 1}, "mean_difference": -0.157, "mean_absolute_difference_as_percent_of_the_mean_size": 10.5, "mean_absolute_difference_in_changes_between_members_as_percent_of_their_mean_size": 10.3}, "PBEsol against r²SCAN": {"on_each_member's_sign": {"agree": 3, "disagree": 0}, "on_each_pair's_order": {"agree": 2, "disagree": 0, "too_close_to_tell": 1}, "mean_difference": -0.0167, "mean_absolute_difference_as_percent_of_the_mean_size": 1.1, "mean_absolute_difference_in_changes_between_members_as_percent_of_their_mean_size": 7.7}}}, {"quantity": "shift from free AcOH's C bonded to 3 H and C, in eV", "methods_and_checks": ["Plane-wave PAW DFT in VASP 6.6.1, as the difference of total energies with and without a core hole, corrected on a surface for the hole's periodic images. Each functional takes the same structure, which r²SCAN+rVV10 in our DFT code relaxed, mostly from a learned potential's proposal. Each element's binding energies are tied to one measured line, so the functionals' agreement on their size shows little, and it's their changes between members that test them. The runs have a frozen core, and on our test molecules r²SCAN's 2p shifts of Al, Si, P and S were on average 6 to 7% larger than all-electron PySCF's, by up to 0.6 eV, and some metals' were off by as large a share or more. A small shift whose initial- and final-state parts nearly cancel can be off by a larger one. A member with unlike atoms of an element gives the sort that its note names. Unless the quantity names an element, that atom can be of another element from one member to the next, as the one that binds comes first. Outside metals each face has its own zero, its vacuum level, so a change of binding energy between faces includes that of their potentials, and spectra wouldn't show it as it stands. Members can differ in their site and coverage, and their own records have the known errors."], "members": [{"member": "Mo(110), with half a layer of O in threefold hollows (2×1)", "note": "1s of C in AcOH, bonded to 3 H and C; counted from free AcOH's C bonded to 3 H and C", "r²SCAN": -0.58, "RPBE": -0.72, "PBEsol": -0.64}, {"member": "Ru(0001), with a quarter layer of O in hcp hollows (2×2)", "note": "1s of C in AcOH, bonded to 3 H and C; counted from free AcOH's C bonded to 3 H and C; its own record has a doubt. With a hole in every cell the work function is under 2 eV, so the species probably draws too many electrons.", "r²SCAN": -0.67, "RPBE": -0.7, "PBEsol": -0.66}, {"member": "Ir(111), with a quarter layer of O in fcc hollows (2×2)", "note": "1s of C in AcOH, bonded to 3 H and C; counted from free AcOH's C bonded to 3 H and C; its own record has a doubt. With a hole in every cell the work function is under 2 eV, so the species probably draws too many electrons.", "r²SCAN": -0.43, "RPBE": -0.46, "PBEsol": -0.42}], "agreement": {"margin": 0.1, "all methods": {"on_each_member's_sign": {"agree": 3, "disagree": 0}, "on_each_pair's_order": {"agree": 2, "disagree": 0, "too_close_to_tell": 1}}, "RPBE against r²SCAN": {"on_each_member's_sign": {"agree": 3, "disagree": 0}, "on_each_pair's_order": {"agree": 2, "disagree": 0, "too_close_to_tell": 1}, "mean_difference": -0.0667, "mean_absolute_difference_as_percent_of_the_mean_size": 11.9, "mean_absolute_difference_in_changes_between_members_as_percent_of_their_mean_size": 45.8}, "PBEsol against r²SCAN": {"on_each_member's_sign": {"agree": 3, "disagree": 0}, "on_each_pair's_order": {"agree": 2, "disagree": 0, "too_close_to_tell": 1}, "mean_difference": -0.0133, "mean_absolute_difference_as_percent_of_the_mean_size": 4.8, "mean_absolute_difference_in_changes_between_members_as_percent_of_their_mean_size": 29.2}}}, {"quantity": "shift from the substrate's own line, of a surface atom that the species has changed, in eV", "methods_and_checks": ["Plane-wave PAW DFT in VASP 6.6.1, as the difference of total energies with and without a core hole, corrected on a surface for the hole's periodic images. Each functional takes the same structure, which r²SCAN+rVV10 in our DFT code relaxed, mostly from a learned potential's proposal. Each element's binding energies are tied to one measured line, so the functionals' agreement on their size shows little, and it's their changes between members that test them. The runs have a frozen core, and on our test molecules r²SCAN's 2p shifts of Al, Si, P and S were on average 6 to 7% larger than all-electron PySCF's, by up to 0.6 eV, and some metals' were off by as large a share or more. A small shift whose initial- and final-state parts nearly cancel can be off by a larger one. A member with unlike atoms of an element gives the sort that its note names. Unless the quantity names an element, that atom can be of another element from one member to the next, as the one that binds comes first. Outside metals each face has its own zero, its vacuum level, so a change of binding energy between faces includes that of their potentials, and spectra wouldn't show it as it stands. Members can differ in their site and coverage, and their own records have the known errors."], "members": [{"member": "Mo(110), with half a layer of O in threefold hollows (2×1)", "note": "3d5/2 of surface Mo bonded to O and 10 Mo, and to O of the species", "r²SCAN": 0.3, "RPBE": 0.25, "PBEsol": 0.26}, {"member": "Ru(0001), with a quarter layer of O in hcp hollows (2×2)", "note": "3d5/2 of surface Ru bonded to 9 Ru, and to O of the species", "r²SCAN": -0.25, "RPBE": -0.23, "PBEsol": -0.2}, {"member": "Ir(111), with a quarter layer of O in fcc hollows (2×2)", "note": "4f7/2 of surface Ir bonded to 9 Ir, and to O of the species", "r²SCAN": -0.28, "RPBE": -0.29, "PBEsol": -0.27}], "agreement": {"margin": 0.1, "all methods": {"on_each_member's_sign": {"agree": 3, "disagree": 0}, "on_each_pair's_order": {"agree": 2, "disagree": 0, "too_close_to_tell": 1}}, "RPBE against r²SCAN": {"on_each_member's_sign": {"agree": 3, "disagree": 0}, "on_each_pair's_order": {"agree": 2, "disagree": 0, "too_close_to_tell": 1}, "mean_difference": -0.0133, "mean_absolute_difference_as_percent_of_the_mean_size": 9.6, "mean_absolute_difference_in_changes_between_members_as_percent_of_their_mean_size": 12.1}, "PBEsol against r²SCAN": {"on_each_member's_sign": {"agree": 3, "disagree": 0}, "on_each_pair's_order": {"agree": 2, "disagree": 0, "too_close_to_tell": 1}, "mean_difference": 0.00667, "mean_absolute_difference_as_percent_of_the_mean_size": 12.0, "mean_absolute_difference_in_changes_between_members_as_percent_of_their_mean_size": 15.5}}}]}